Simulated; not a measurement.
{"formula": "MgZnSe2", "space_group": "Cm", "property": "lattice thermal conductivity", "of": {"temperature_K": 600}, "method": {"name": "the phonons' Boltzmann equation with three-phonon, four-phonon and isotope scattering, and wave-like tunnelling between branches, on forces from r²SCAN+rVV10", "program": "The DFT code, phono3py 4.13 and FourPhonon 1.3, with our own scripts for the force constants", "known_error": "In our tests near 300 K, some in PBEsol, crystals that were too anharmonic for this method or had imaginary modes came out at 0.3 to 4 times the measured value."}, "notes": ["Mg and Zn are ordered here on sites with like surroundings, over which a real sample may mix them at random. The conductivity is the ordered model's. Scattering by disorder is left out, so the disordered alloy's may be several times lower, above all where it mixes unlike masses.", "Wavevectors q are in the reciprocal axes of the conventional cell.", "The remaining notes are on the crystal's structure and ground state.", "The gap in r²SCAN+rVV10 is typically 20 to 30% too narrow, by our tests."], "caution": "Some of these results are doubtful; see the notes after them.", "structure": {"cell": {"a": 13.558, "b": 4.078, "c": 7.106, "beta": 99.82}, "sites": [["Mg", "2a", 0, 0, 0], ["Mg", "2a", 0.2461, 0, 0.7402], ["Zn", "2a", 0.4944, 0, 0.492], ["Zn", "2a", 0.7483, 0, 0.2495], ["Se", "2a", 0.1913, 0, 0.0683], ["Se", "2a", 0.4371, 0, 0.8005], ["Se", "2a", 0.6781, 0, 0.5452], ["Se", "2a", 0.932, 0, 0.3161]], "relaxed_in": "r²SCAN+rVV10", "starting_structure": "a calculated one from the Alexandria database"}, "values": {"conductivity_W_per_m_K": null}, "ground_state": {"method": "r²SCAN+rVV10", "program": "dft", "energy_above_hull_meV_per_atom": 26, "magnetic_order": "none"}, "notes_on_the_results": {"notes": ["The conductivity isn't settled, since in displacements as large as thermal motion's at 600 K the cubic forces are 30.8% of the harmonic ones, and we trust force constants of the lattice at rest only up to 30%. Its phonons' widths are on average 2.4% of their frequencies. The fitted force constants give no imaginary phonon.", "The solution itself came to 5.42 W/(m K), as a mean over directions. That and the figures below may be far off, and count as no values. In our tests, crystals that were too anharmonic mostly came out at 0.4 to 0.9 times their measured conductivities, but CuI at 4 times. The force constants were fitted to the forces in 178 randomly displaced supercells, with Born charges found by perturbation theory with r²SCAN.", "By direction, the solution came to 5.42 W/(m K) along a, 5.77 along b and 5.13 along c.", "The heat capacity is 1.68 MJ/(m³ K). In displacements as large as classical thermal motion's, the cubic forces are 31% of the harmonic ones. The strongest bonds set that figure, which says little of a loosely held atom. Over all the modes, most of which carry little heat, the phonons' widths are on average 2.4% of their frequencies, and would be 1.0% without four-phonon scattering. Four-phonon collisions make 26% of the scattering of those that carry the heat.", "Half of the heat is carried by phonons below 41 cm⁻¹, and nine tenths below 95, in a spectrum that reaches 338 and whose widest gap runs from 228 to 280. Half is carried by free paths of over 58 nm, in modes that hold 1.1% of the heat capacity. Half is carried by phonons that are faster than 2.3 km/s, and half by those that live longer than 21 ps. These medians follow whichever modes still carry the heat, so more scattering can raise them.", "By frequency, in steps of 20 cm⁻¹ from zero, the shares of the heat are 12, 37, 24, 10, 9 and 3%, with 5% above 120. By branch, counted from the lowest at each wavevector, the first 6 carry 26, 26, 23, 3, 3 and 3%, and the other 18 together 15%.", "These are the 8 modes with the largest shares of the heat on this mesh of 1,350 wavevectors, each with its number of equivalent wavevectors, its frequency, speed and lifetime, and their joint share: branch 3 at q = (1/5, 0, 0), ×2, 25 cm⁻¹, 5.0 km/s, 98 ps, 2.5%; branch 3 at q = (0, 0, 1/9), ×2, 24 cm⁻¹, 4.7 km/s, 98 ps, 2.4%; branch 3 at q = (1/5, 1/15, 0), ×4, 33 cm⁻¹, 4.5 km/s, 50 ps, 1.9%; branch 3 at q = (0, 1/15, 0), ×2, 26 cm⁻¹, 4.6 km/s, 76 ps, 1.9%; branch 3 at q = (1/5, 1/15, −1/9), ×4, 36 cm⁻¹, 4.2 km/s, 47 ps, 1.5%; branch 3 at q = (0, 1/15, 1/9), ×4, 36 cm⁻¹, 4.7 km/s, 34 ps, 1.4%; branch 2 at q = (0, 1/15, 1/9), ×4, 19 cm⁻¹, 3.2 km/s, 70 ps, 1.4%; branch 2 at q = (1/5, 1/15, 0), ×4, 20 cm⁻¹, 2.9 km/s, 81 ps, 1.3%. The modes nearest Γ also stand for the longer waves that the mesh misses, so their shares, and those of the lowest frequencies, depend on the mesh. The four-phonon rates are sampled at random, so the lifetime and share of a mode that is scattered mostly that way can be far off.", "It would be 40% higher without four-phonon scattering, 2% higher with one isotope of each element, and 1% lower by relaxation times, which treat every collision as resisting the flow. Tunnelling between modes gives 3% of it, or 0.15 W/(m K), which is left out of the shares of the heat above. Tunnelling isn't calculated again for any figure in grains, with one isotope or without four-phonon scattering. Our own correction for the longest sound waves, which phono3py's mesh samples poorly, gives 11% of the conductivity. In grains of 100 nm, whose walls scatter every phonon, it is 3.33 W/(m K), or 61% as much.", "A separate calculation of its harmonic spectrum, by frozen waves, found no imaginary mode at its own wavevectors."]}, "run_times": {"this_property": ["Drawing of randomly displaced supercells: 1 s on 4 vCPUs (AMD EPYC).", "r²SCAN+rVV10 single point, 146 runs: from 7 s (32 atoms, 2×2×2 k-mesh) to 33 s (40 atoms, 3×3×3 k-mesh) on 16 vCPUs (AMD EPYC), summing to 29 min.", "r²SCAN+rVV10 single point, 36 runs (24 atoms): from 9 s (2×2×2 k-mesh) to 26 s (12 k-points) on 4 vCPUs, summing to 10 min.", "r²SCAN DFPT permittivity and Born charges with their ground state (8 atoms, 80 k-points, 80-point k-mesh for the density and further k-points of its own for the field's response): 27 s on 16 vCPUs (AMD EPYC).", "phono3py and FourPhonon, phonon Boltzmann transport with three-phonon scattering and randomly sampled four-phonon processes, after a fit of force constants to given forces (8 atoms, 1,350 three-phonon q-points): 5.8 min on 16 vCPUs (Intel Xeon).", "Together these used 10 vCPU-hours."]}}